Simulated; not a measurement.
{"formula": "(NH4)4P2O7", "space_group": "C2/c", "property": "refractive index and optical absorption", "method": {"name": "r²SCAN+rVV10 by independent particles, moved to HSE06's gap, without excitons, local fields, phonons or spin–orbit coupling", "program": "dft", "known_error": "In our tests on three crystals of molecules or rare-gas atoms the refractive index was 6 to 9% too high, partly because their relaxed cells are denser than the measured ones."}, "notes": ["The onsets rest on HSE06's gap, which is too narrow in such crystals, and leave out excitons, which lower a real edge and so take back much of that error, or reverse it. In our two tests, that gap lay 0.3 and 0.4 eV above the measured edge of absorption.", "The remaining notes are on the crystal's structure and ground state.", "In a crystal of molecules, the gap in r²SCAN+rVV10 was typically 35 to 45% narrower than by G₀W₀ in our tests."], "values": {"refractive_index_at_long_wavelengths": 1.51, "electronic_permittivity": 2.27, "refractive_index_at_589_nm": 1.52, "refractive_index_at_589_nm_by_polarisation": {"nearly perpendicular to the bc plane": 1.51, "at 5° from c": 1.52, "along b": 1.52}, "birefringence_at_long_wavelengths": 0.015, "birefringence_at_589_nm": 0.016, "abbe_number": 80, "onset_of_direct_absorption_at_1_per_μm_eV": 7.68, "onset_above_band_gap_eV": 1.13, "onset_of_direct_absorption_at_10_per_μm_eV": 8.43, "direct_absorption_at_589_nm_per_μm": 0, "efficiency_of_an_ideal_solar_cell_0.5_μm_thick_by_direct_absorption_percent": 0.0}, "measured": ["Measured: refractive index 1.514 (at 589 nm, least principal value).", "Measured: refractive index 1.521 (at 589 nm, greatest principal value).", "Measured: refractive index 1.52 (at 589 nm, middle principal value)."], "structure": {"cell": {"a": 11.664, "b": 6.467, "c": 13.618, "beta": 104.81}, "sites": [["N", "8f", 0.07, 0.1816, 0.1011], ["N", "8f", 0.233, 0.3657, 0.621], ["H", "8f", 0.0164, 0.2943, 0.1188], ["H", "8f", 0.0388, 0.0372, 0.1167], ["H", "8f", 0.0597, 0.1914, 0.0226], ["H", "8f", 0.1589, 0.2006, 0.1389], ["H", "8f", 0.1861, 0.3179, 0.6716], ["H", "8f", 0.179, 0.4006, 0.55], ["H", "8f", 0.2101, 0.2541, 0.3872], ["H", "8f", 0.2214, 0.0005, 0.3499], ["P", "8f", 0.0922, 0.3557, 0.8477], ["O", "4e", 0, 0.5385, 0.25], ["O", "8f", 0.0238, 0.1992, 0.8933], ["O", "8f", 0.1311, 0.4579, 0.4164], ["O", "8f", 0.1904, 0.2585, 0.8082]], "relaxed_in": "r²SCAN+rVV10", "starting_structure": "a measured one from the Crystallography Open Database"}, "ground_state": {"method": "r²SCAN+rVV10", "program": "dft", "energy_above_hull_meV_per_atom": 0, "magnetic_order": "none"}, "notes_on_the_results": {"notes": ["Every transition is moved up by 1.32 eV, which makes the least direct gap 6.64 eV, as in HSE06. The band gap in HSE06 is 6.55 eV, and without phonons nothing is absorbed between the two.", "The transition across r²SCAN+rVV10's least direct gap, at Γ, is forbidden or nearly so: its Kane energy 2|p|²/m is under 0.01 eV. The first transition at that point whose mean Kane energy is 1 eV or more lies 1.35 eV higher.", "Direct absorption that is under 1 per μm, but can still matter in a thick piece, begins at the least direct gap of 6.64 eV.", "Some polarisation reaches 1 per μm at 7.36 eV, and at 7.93 eV all of them do, a spread of 0.57 eV. The first polarisation lies at 27° from a and the last at 47° from c, 84° apart.", "Up to 14 eV, the mean ε₂, smoothed by 0.1 eV, has peaks of 2.2 at 12.6 eV and 2.3 at 13.5 eV."]}, "run_times": {"this_property": ["HSE06 single point with band energies (58 atoms, 15 k-points, bands at 6 k-points): 30 s on 16 vCPUs (AMD EPYC).", "r²SCAN+rVV10 single point with independent-particle optics (58 atoms, 48 k-points, 24-point k-mesh for the optics, 217 bands, k·p interpolation between the k-points): 33 s on 16 vCPUs (AMD EPYC).", "r²SCAN+rVV10 single point with independent-particle optics (58 atoms, 48 k-points, 1 k-point for the optics, 90 empty bands): 23 s on 16 vCPUs (AMD EPYC).", "Together these used 23 vCPU-minutes."]}}